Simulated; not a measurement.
{"formula": "RbKSe5", "space_group": "Cm", "property": "relaxed structure and formation energy", "method": {"name": "r²SCAN+rVV10", "program": "dft"}, "notes": ["A learned potential took the relaxation's first steps, and DFT finished it. No distortion of lower symmetry was looked for, except any that an order of spins or orbitals brings, so the crystal may be unstable against one.", "The hull is built from a list of measured and predicted phases of these elements, in the same method. Most of those were relaxed by a learned potential and then loosely by DFT, which in a few left the potential's cell as it was.", "A label such as Se1 counts that element's sites, in the structure's order.", "The formation energy is relative to bcc Rb, bcc K and trigonal Se.", "Our list of phases has no other structure of this formula, so none was compared."], "caution": "Some of these results are doubtful; see the notes after them.", "structure": {"cell": {"a": 10.701, "b": 8.333, "c": 5.137, "beta": 116.42}, "sites": [["Rb", "2a", 0, 0, 0], ["K", "2a", 0.3664, 0, 0.7172], ["Se", "2a", 0.6827, 0, 0.3593], ["Se", "4b", 0.0998, 0.2705, 0.6136], ["Se", "4b", 0.2673, 0.2672, 0.1071]], "relaxed_in": "r²SCAN+rVV10", "before_relaxation": {"source": "a calculated one from the Open Quantum Materials Database", "space_group": "Cm", "cell": {"a": 10.826, "b": 8.58, "c": 5.267, "beta": 116.52}, "sites": [["Rb", "2a", 0, 0, 0], ["K", "2a", 0.3724, 0, 0.7295], ["Se", "2a", 0.685, 0, 0.3633], ["Se", "4b", 0.1052, 0.2739, 0.6191], ["Se", "4b", 0.2657, 0.2724, 0.1119]]}}, "values": {"formation_energy_eV_per_atom": -0.698, "energy_above_hull_meV_per_atom": 5, "cohesive_energy_eV_per_atom": 2.88, "band_gap_eV": 1.0, "gap_is_direct": false, "least_direct_gap_eV": 1.32, "density_g_per_cm3": 4.2, "volume_Å3_per_atom": 29.3, "magnetic_order": "none", "dimensions_of_bonding": 3, "is_polar": true, "nearest_neighbours_Å": {"Se–Se": 2.37, "K–Se": 3.37, "Rb–Se": 3.39}, "neighbours": {"Rb": "9 Se at 3.39 to 3.63 Å [2 more Se at 4.29 Å]", "K": "9 Se at 3.37 to 3.60 Å [2 more Se at 4.30 Å]", "Se1": "4 Se (2 at 2.68 and 2 at 2.70 Å), 1 K at 3.52 Å and 1 Rb at 3.52 Å", "Se2": "2 Se at 2.37 and 2.68 Å (106° apart), 2 K at 3.37 and 3.49 Å and 2 Rb at 3.47 and 3.63 Å", "Se3": "2 Se at 2.37 and 2.70 Å (104° apart), 2 Rb at 3.39 and 3.47 Å and 2 K at 3.46 and 3.60 Å"}, "lowest_mixture_of_other_formulas": [{"formula": "K2Se5", "space_group": "C2/m", "share_of_atoms": 0.5, "formation_energy_eV_per_atom": -0.697, "structure_is_from": "Alexandria"}, {"formula": "Rb2Se5", "space_group": "P2_12_12_1", "share_of_atoms": 0.5, "formation_energy_eV_per_atom": -0.71, "structure_is_from": "the Materials Project"}], "energy_above_that_mixture_meV_per_atom": 5}, "notes_on_the_results": {"notes": ["The relaxed crystal is itself among the listed phases, one from OQMD.", "No moments survive from a start with parallel spins.", "The band gap is indirect, from Γ to a point near k = (1, 0.36, −0.5). The least direct gap lies at a point near k = (1, 0.25, −0.5). Here k is in the reciprocal axes of the conventional cell.", "At its size, the gap in r²SCAN+rVV10 is typically 20 to 40% too narrow, by our tests, and can be under half the real one."], "on_the_method": {"known_error": "On compounds with a large volume per atom in our tests, it missed measured formation enthalpies by 0.06 eV per atom and volumes by 1.7% on average. Its competing phases and elements may have used any of our builds. Put on one zero, their energies agreed within 0.13 meV per atom in nine of ten, but about one magnetic run in fifty ended in another state."}}, "run_times": {"relaxation_and_ground_state": ["The learned potential PET-MAD, first guess at the structure, which DFT may not use (7 atoms): 9 s on 4 vCPUs (AMD EPYC).", "r²SCAN+rVV10 single point, 2 runs (7 atoms): 21 s (45 k-points, spin-polarised) and 28 s (196 k-points) on 4 vCPUs (Intel Xeon).", "r²SCAN+rVV10 relaxation (7 atoms, 45 k-points, 8 steps): 28 s on 4 vCPUs (Intel Xeon).", "r²SCAN+rVV10 single point with band energies, 3 runs (7 atoms, 45 k-points): from 11 s (bands at 10 k-points) to 41 s (bands at 79 k-points) on 4 vCPUs (Intel Xeon), summing to 67 s.", "Together these used 10 vCPU-minutes."]}}